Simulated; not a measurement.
{"formula": "Sc3Rh2Ir", "space_group": "P-3m1", "property": "orbital make-up of the electronic states", "method": {"name": "r²SCAN, with Löwdin's projections of the states", "program": "our DFT code", "known_error": "In our tests on 61 crystals, our DFT code and VASP agreed within 0.05 eV on a centre and 1 point on a share nine times in ten, but another choice of orbitals often changes a share by 10 to 60% of itself, and typically moves a centre by 0.1 eV, or by 0.3 for an early metal's d and 0.7 for a metal's p."}, "notes": ["Our DFT code projects the states on free atoms' orbitals, made orthogonal by Löwdin's method, and our own script averages over energy, so counts and shares are approximate.", "A shell's centre is the mean energy of the middle 80% of its filled states, over all its element's atoms, and its marks are the means around their 10% and 90% points. Its count includes its share of the bonds, so a formally empty shell has one too.", "Energies are from the Fermi level, and states are counted down to −12 eV, or −17 for Sc 3d. A shell may have gaps between its marks, so its centre is a mean and needn't be a level. Weight in a distant band can pull a mark far out, and the centre too.", "Densities of states are of both spins, and are converged to about 5%, except beside narrow peaks and in dips. Those at the Fermi level are averaged over about 0.1 eV, so beside a steep edge they take in its tail.", "The rest of the states lies in shells that aren't named, such as most elements' outer s, or in no orbital, as between the atoms. Most metals' empty p shells aren't projected on, so their neighbours' counts and shares take in part of that weight.", "The d shell of Sc is wide enough to take in part of the neighbours' states, so its weight in the filled states and at the Fermi level can be too high.", "These states are calculated without spin–orbit coupling, which would split Ir 5d."], "structure": {"cell": {"a": 4.543, "c": 11.112}, "sites": [["Sc", "2c", 0, 0, 0.2496], ["Sc", "2d", "1/3", "2/3", 0.0834], ["Sc", "2d", "1/3", "2/3", 0.5837], ["Rh", "1a", 0, 0, 0], ["Rh", "1b", 0, 0, 0.5], ["Rh", "2d", "1/3", "2/3", 0.3342], ["Ir", "2d", "1/3", "2/3", 0.8331]], "relaxed_in": "r²SCAN", "starting_structure": "a calculated one from the Alexandria database"}, "values": {"filled_shells": {"Sc 3d": {"electrons_per_atom": 1.8, "centre_eV": -2.81, "lower_mark_eV": -4.4, "upper_mark_eV": -0.8}, "Rh 4d": {"electrons_per_atom": 8.4, "centre_eV": -2.91, "lower_mark_eV": -4.2, "upper_mark_eV": -1.7}, "Ir 5d": {"electrons_per_atom": 8.1, "centre_eV": -3.1, "lower_mark_eV": -4.3, "upper_mark_eV": -1.8}}, "states_at_the_fermi_level_per_eV_per_atom": 0.29, "mean_states_per_eV_per_atom_in_ranges_from_the_fermi_level": {"−1.5 to 0 eV": 0.37, "−0.3 to 0 eV": 0.23, "0 to 0.3 eV": 0.39, "0 to 1.5 eV": 0.68}, "shares_at_the_fermi_level_percent": {"Rh 4d": 38, "Sc 3d": 30, "Ir 5d": 10, "the rest": 22}, "states_at_the_fermi_level_per_eV_per_atom_of_its_element": {"Sc 3d": 0.17, "Rh 4d": 0.33, "Ir 5d": 0.17}}, "ground_state": {"method": "r²SCAN", "program": "our DFT code", "energy_above_hull_meV_per_atom": 1, "magnetic_order": "none"}, "notes_on_the_results": {"notes": ["Within 1.5 eV of the Fermi level the density of states, per eV and atom and averaged over about 0.1 eV, is highest (1.10) at the upper end of that range. Within 1.5 eV of the Fermi level it is lowest (0.21) at −0.30 eV."]}, "run_times": {"this_property": ["Our DFT code, r²SCAN single point with density of states (12 atoms, 324 k-points, 1,734-point k-mesh for the density of states): 24 s on 16 vCPUs (AMD EPYC)."]}}